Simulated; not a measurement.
{"material": "amorphous SiO₂/largely crystalline HfO₂ with an oxide layer of 75% Ho and 25% Ti", "family": "dipole layers between amorphous silica and largely crystalline hafnia", "design": {"dopant": "Ti", "codopant": "Ho", "share": 75}, "added_cations_1e14_per_cm2": {"Ho": 5.44, "Ti": 1.81}, "method": "Learned potentials made this structure. NEP89 quenched the two films, and PET-MAD relaxed them, and then, with every mass set to 25 u, melted the middle of the stack at 5000 K, held it at 3200 K for 4.5 ps, cooled it to 1400 K in 9 ps and then to 100 K, and relaxed it. r²SCAN in our DFT code at 500 eV (PAW, Γ point, dipole correction) then relaxed it for up to 12 steps, towards 0.12 eV/Å. Atoms tagged 0 stayed where the potentials put them, and those tagged 2 moved as one body. The undoped stacks' and crystalline oxides' values were calculated beforehand in our DFT code, with the same PAW files. A threshold shift is the vacuum step of a blank, which is the same stack with a layer of HfO₂, less this stack's. The learned potential is poor for open 4f shells, so it melted Y in place of Ho, and only the DFT relaxation tells the two apart. There Ho is trivalent, with its 4f electrons held in the core, so their levels are left out of the gap.", "check_against_measurements": "This method missed its check: for six elements, differences between mean shifts were 0.32 V off, where 0.25 was allowed and predicting no change gives 0.44. That supports a large change's direction, and not its size. The other quantities are unchecked. No measured shift was compared for Ho. Measured with Ti alone, in other stacks: about +0.25 V for 1 nm of its oxide (Maeng et al., Applied Physics Letters 96, 082905, 2010).", "limits": "There is no silicon channel, gate metal or fixed charge, and the layer was put at the interface by hand. The potentials have no explicit long-range electrostatics. PET-MAD's energies favour large dipoles more than r²SCAN's do, so it probably exaggerates differences between layers. The slab's free faces can set its gap. The melt's height is fixed by an assumed volume for each oxide, which the added thickness mostly repeats.", "note": "This is one small glass. Its step scatters from glass to glass by 0.6 to 1.2 V, depending on the layer, so only the mean of many is a prediction. A state's shares are as our DFT code divides it among the atoms, and another division would give other shares.", "caution": "Some of these results are doubtful; see the notes after them.", "zero_of_the_shifts": "The blank only adds HfO₂ to HfO₂, which should shift nothing, yet its vacuum step lies 0.26 ± 0.05 V from that of the stack with no layer, for an unknown cause. So the zero of these shifts is unsure by about that much, and those from the blank were mostly more negative than the measured ones. This layer's mean shift is negative from the blank and positive from the stack with no layer, so the calculation doesn't show which way it moves a threshold.", "threshold_shift_of_all_cells_V": {"mean": -0.199, "standard_error": 0.074, "cells": 127, "mean_from_the_stack_with_no_layer": 0.061}, "r2SCAN": {"vacuum_step_hafnia_less_silica_eV": -2.306, "slab_gap_eV": 2.699, "highest_filled_state_shares": {"O": 0.95, "Si": 0.02, "Hf": 0.02, "Ti": 0.0, "Ho": 0.01}, "lowest_empty_state_shares": {"O": 0.22, "Si": 0.0, "Hf": 0.06, "Ti": 0.72, "Ho": 0.01}, "threshold_shift_V": 0.631, "largest_force_left_eV_per_angstrom": 0.067, "dopants": {"Ho": {"effective_coordination_number": 4.89, "oxygen_bond_angstrom": 2.222, "share_of_its_oxygens_on_Si": 0.5, "share_of_its_oxygens_on_Hf": 0.5}, "Ti": {"effective_coordination_number": 4.16, "oxygen_bond_angstrom": 1.863, "share_of_its_oxygens_on_Si": 0.5, "share_of_its_oxygens_on_Hf": 0.4}}, "Si_O_Si_bridges": 40, "oxygens_on_one_Si": 16, "O_O_bonds": 0}, "structure_from_the_learned_potentials": {"cell_angstrom": [10.5, 10.5, 29.0], "elements": "O O O Si O O O Si Si Si O O O O Si O O O O O O O O O O Si Si O O O Si Si O Si O O Si O O O Si Si Si O Si O O Si O O O O O O O O Si O Si O O Si Si O Si O Si Si O Si O O O Hf O O Hf O O Hf O O O Hf O O Hf Hf Hf O O Hf Hf O O O Hf Hf O O O O O O O Hf O Hf Hf Hf O O O O O O O Hf O O Hf O O Hf O Hf O O O Hf Hf O Hf O O O O O O O O Hf Hf O O O Ti O O Ho O Ho O Ti Ho Ho O Ho O O O O O Ho O", "tags": "100111011010110110000010100110101110001000001010011100100010110000110111221221111112122221112211212222122111121212221111221121111111212112222121111111111111111111111", "positions_angstrom": [[7.552, 3.851, 14.95], [8.244, 7.063, 5.024], [1.873, 1.411, 6.843], [9.212, 3.968, 14.741], [1.02, 4.752, 11.813], [2.325, 6.21, 10.011], [1.326, 9.439, 7.112], [6.288, 5.359, 10.448], [9.576, 2.577, 9.463], [7.905, 9.722, 8.319], [2.781, 3.688, 10.084], [9.821, 8.393, 6.302], [7.294, 5.728, 9.228], [9.658, 3.607, 13.211], [4.308, 3.884, 6.232], [1.554, 2.424, 12.903], [4.28, 2.482, 13.298], [9.495, 9.501, 8.649], [7.973, 9.884, 5.108], [5.726, 4.216, 5.509], [7.394, 2.097, 5.376], [3.8, 10.243, 7.337], [1.178, 9.478, 11.756], [7.485, 3.846, 7.425], [5.488, 6.786, 10.669], [7.238, 3.66, 5.812], [0.405, 1.994, 6.592], [8.248, 1.76, 9.867], [5.319, 4.042, 10.101], [1.698, 5.361, 7.579], [4.96, 7.648, 11.943], [2.68, 9.256, 7.96], [10.105, 3.036, 15.775], [2.625, 9.452, 11.161], [9.326, 4.17, 9.296], [7.784, 0.582, 7.438], [1.443, 4.853, 6.048], [3.001, 4.612, 5.538], [0.467, 4.353, 18.007], [8.394, 4.509, 5.034], [8.338, 4.94, 8.283], [3.43, 1.327, 7.232], [1.965, 6.646, 8.518], [0.536, 7.417, 8.575], [7.517, 0.556, 10.706], [4.382, 4.26, 7.836], [0.016, 2.487, 10.806], [0.031, 8.687, 7.705], [7.431, 8.528, 7.28], [2.545, 9.594, 9.538], [3.403, 8.065, 11.649], [6.27, 1.21, 11.536], [0.649, 3.451, 5.955], [0.347, 5.81, 5.245], [6.967, 9.966, 9.586], [4.195, 2.248, 6.145], [9.213, 5.822, 5.56], [9.158, 5.789, 7.187], [2.784, 2.68, 13.93], [9.852, 1.128, 5.712], [3.46, 5.236, 12.233], [0.367, 3.262, 12.177], [8.248, 0.815, 5.884], [3.086, 7.684, 7.899], [8.273, 8.459, 5.865], [10.147, 2.132, 7.988], [2.46, 4.958, 11.011], [4.116, 3.425, 9.194], [3.798, 1.894, 8.705], [6.79, 4.144, 16.419], [5.612, 9.085, 12.451], [6.878, 4.88, 11.858], [9.14, 1.046, 21.701], [5.216, 9.882, 22.401], [7.12, 6.837, 20.958], [3.942, 2.74, 23.599], [5.415, 6.203, 22.089], [1.275, 6.596, 20.097], [8.469, 9.762, 19.749], [9.648, 2.676, 18.159], [9.444, 5.508, 15.124], [9.45, 7.882, 21.231], [2.603, 4.206, 14.587], [2.836, 7.765, 23.345], [0.539, 9.403, 15.826], [1.048, 4.416, 21.906], [5.309, 2.67, 22.059], [7.77, 1.003, 23.237], [0.378, 6.412, 21.889], [0.069, 2.1, 19.884], [5.629, 3.049, 16.449], [7.098, 0.745, 19.654], [2.596, 4.418, 23.208], [3.396, 9.72, 23.794], [8.888, 3.978, 21.413], [5.675, 5.102, 19.304], [10.477, 2.614, 22.166], [3.919, 3.561, 19.421], [6.015, 8.151, 22.89], [6.864, 5.99, 23.586], [3.802, 4.323, 21.563], [6.33, 4.388, 21.682], [9.074, 5.868, 19.423], [8.73, 9.524, 23.199], [1.141, 8.36, 22.436], [8.171, 7.807, 19.31], [8.029, 2.535, 19.47], [5.058, 9.186, 18.537], [7.638, 4.498, 19.809], [7.991, 7.624, 22.76], [3.197, 7.656, 14.723], [9.138, 2.673, 23.718], [8.877, 1.073, 17.224], [1.465, 2.748, 23.771], [1.566, 6.174, 23.65], [1.12, 0.757, 22.23], [2.464, 2.646, 20.333], [2.41, 8.355, 19.949], [7.9, 4.155, 17.632], [5.822, 9.554, 20.358], [10.227, 9.853, 21.637], [3.869, 7.793, 21.687], [3.303, 10.035, 19.21], [9.558, 7.453, 15.45], [6.153, 0.06, 23.976], [2.23, 8.427, 16.241], [0.952, 9.802, 20.031], [1.691, 8.009, 18.132], [1.151, 6.586, 16.191], [10.281, 0.81, 15.881], [0.401, 6.332, 18.204], [9.395, 7.58, 17.616], [7.902, 4.316, 23.084], [5.31, 6.777, 13.304], [6.433, 0.941, 21.672], [4.139, 9.295, 16.633], [7.893, 8.303, 14.912], [6.663, 2.755, 23.567], [9.294, 6.049, 23.096], [3.819, 0.943, 21.723], [4.021, 6.031, 23.608], [1.838, 1.15, 19.281], [2.695, 1.139, 23.369], [5.462, 2.487, 19.981], [4.042, 7.412, 18.946], [6.484, 7.694, 18.191], [5.044, 0.512, 12.652], [5.973, 5.605, 16.398], [9.692, 0.758, 14.105], [9.94, 9.559, 12.875], [0.112, 7.589, 13.771], [5.71, 8.476, 14.69], [5.343, 0.173, 14.463], [4.999, 6.082, 17.985], [5.399, 4.548, 13.274], [1.881, 6.263, 13.78], [3.5, 4.964, 17.871], [2.028, 3.546, 16.667], [6.06, 0.371, 17.993], [2.635, 1.746, 15.27], [8.466, 10.218, 11.627], [3.353, 2.194, 17.995], [3.527, 0.18, 11.768], [4.668, 1.171, 16.326], [0.934, 1.628, 17.506]]}, "structure_after_r2SCAN": {"cell_angstrom": [10.5, 10.5, 29.0], "elements": "O O O Si O O O Si Si Si O O O O Si O O O O O O O O O O Si Si O O O Si Si O Si O O Si O O O Si Si Si O Si O O Si O O O O O O O O Si O Si O O Si Si O Si O Si Si O Si O O O Hf O O Hf O O Hf O O O Hf O O Hf Hf Hf O O Hf Hf O O O Hf Hf O O O O O O O Hf O Hf Hf Hf O O O O O O O Hf O O Hf O O Hf O Hf O O O Hf Hf O Hf O O O O O O O O Hf Hf O O O Ti O O Ho O Ho O Ti Ho Ho O Ho O O O O O Ho O", "tags": "100111011010110110000010100110101110001000001010011100100010110000110111221221111112122221112211212222122111121212221111221121111111212112222121111111111111111111111", "positions_angstrom": [[7.666, 3.657, 14.931], [8.244, 7.063, 5.024], [1.873, 1.411, 6.843], [9.313, 3.81, 14.727], [1.089, 4.718, 11.846], [2.322, 6.212, 10.018], [1.326, 9.439, 7.112], [6.316, 5.334, 10.439], [9.613, 2.581, 9.459], [7.905, 9.722, 8.319], [2.837, 3.7, 10.102], [9.821, 8.393, 6.302], [7.318, 5.741, 9.233], [9.766, 3.49, 13.198], [4.308, 3.884, 6.232], [1.678, 2.359, 12.842], [4.4, 2.478, 13.278], [9.495, 9.501, 8.649], [7.973, 9.884, 5.108], [5.726, 4.216, 5.509], [7.394, 2.097, 5.376], [3.8, 10.243, 7.337], [1.277, 9.526, 11.834], [7.485, 3.846, 7.425], [5.509, 6.753, 10.659], [7.238, 3.66, 5.812], [0.405, 1.994, 6.592], [8.318, 1.735, 9.89], [5.374, 4.008, 10.079], [1.698, 5.361, 7.579], [5.005, 7.642, 11.917], [2.68, 9.256, 7.96], [10.204, 2.855, 15.741], [2.692, 9.48, 11.156], [9.327, 4.168, 9.3], [7.784, 0.582, 7.438], [1.443, 4.853, 6.048], [3.001, 4.612, 5.538], [0.59, 4.176, 17.939], [8.394, 4.509, 5.034], [8.338, 4.94, 8.283], [3.43, 1.327, 7.232], [1.965, 6.646, 8.518], [0.536, 7.417, 8.575], [7.6, 0.522, 10.71], [4.382, 4.26, 7.836], [0.109, 2.488, 10.758], [0.031, 8.687, 7.705], [7.431, 8.528, 7.28], [2.535, 9.604, 9.539], [3.475, 8.091, 11.594], [6.396, 1.203, 11.573], [0.649, 3.451, 5.955], [0.347, 5.81, 5.245], [6.979, 9.973, 9.594], [4.195, 2.248, 6.145], [9.213, 5.822, 5.56], [9.158, 5.789, 7.187], [2.893, 2.586, 13.889], [9.852, 1.128, 5.712], [3.509, 5.248, 12.246], [0.473, 3.2, 12.149], [8.248, 0.815, 5.884], [3.086, 7.684, 7.899], [8.273, 8.459, 5.865], [10.147, 2.132, 7.988], [2.51, 4.972, 11.017], [4.148, 3.415, 9.189], [3.798, 1.894, 8.705], [6.906, 3.954, 16.384], [5.691, 9.069, 12.421], [6.899, 4.857, 11.856], [9.276, 0.853, 21.616], [5.352, 9.69, 22.316], [7.25, 6.631, 20.867], [4.078, 2.547, 23.514], [5.551, 6.01, 22.004], [1.397, 6.408, 20.014], [8.565, 9.582, 19.666], [9.764, 2.513, 18.126], [9.533, 5.349, 15.13], [9.576, 7.699, 21.146], [2.668, 4.08, 14.595], [2.971, 7.573, 23.26], [0.618, 9.24, 15.782], [1.184, 4.223, 21.821], [5.445, 2.477, 21.974], [7.905, 0.81, 23.152], [0.514, 6.219, 21.804], [0.208, 1.916, 19.822], [5.775, 2.843, 16.508], [7.211, 0.59, 19.545], [2.731, 4.226, 23.123], [3.532, 9.528, 23.709], [9.031, 3.809, 21.339], [5.773, 4.909, 19.226], [10.613, 2.421, 22.08], [4.044, 3.366, 19.336], [6.151, 7.958, 22.805], [7.0, 5.798, 23.501], [3.938, 4.13, 21.478], [6.466, 4.196, 21.597], [9.211, 5.695, 19.35], [8.865, 9.331, 23.114], [1.277, 8.168, 22.351], [8.286, 7.639, 19.228], [8.144, 2.388, 19.436], [5.185, 9.001, 18.442], [7.756, 4.351, 19.742], [8.126, 7.432, 22.675], [3.223, 7.52, 14.625], [9.274, 2.48, 23.633], [8.937, 0.922, 17.224], [1.6, 2.556, 23.686], [1.702, 5.981, 23.565], [1.255, 0.564, 22.145], [2.604, 2.443, 20.266], [2.526, 8.171, 19.854], [8.02, 4.018, 17.591], [5.928, 9.38, 20.262], [10.363, 9.66, 21.552], [4.005, 7.6, 21.602], [3.421, 9.847, 19.115], [9.625, 7.317, 15.398], [6.289, -0.133, 23.891], [2.33, 8.287, 16.161], [1.059, 9.61, 19.942], [1.806, 7.824, 18.052], [1.243, 6.438, 16.109], [10.315, 0.632, 15.849], [0.514, 6.151, 18.125], [9.508, 7.42, 17.556], [8.038, 4.124, 22.999], [5.384, 6.782, 13.279], [6.568, 0.749, 21.587], [4.262, 9.133, 16.538], [7.975, 8.194, 14.877], [6.799, 2.562, 23.482], [9.43, 5.856, 23.011], [3.955, 0.751, 21.638], [4.156, 5.838, 23.523], [1.962, 0.963, 19.201], [2.831, 0.946, 23.284], [5.58, 2.28, 19.894], [4.15, 7.227, 18.851], [6.599, 7.492, 18.123], [5.147, 0.492, 12.636], [6.067, 5.398, 16.314], [9.732, 0.577, 14.078], [9.989, 9.407, 12.827], [0.147, 7.434, 13.715], [5.823, 8.454, 14.629], [5.46, 0.118, 14.44], [5.095, 5.892, 17.9], [5.427, 4.571, 13.256], [1.877, 6.091, 13.826], [3.602, 4.766, 17.788], [2.125, 3.339, 16.623], [6.163, 0.184, 17.9], [2.767, 1.609, 15.199], [8.552, 10.138, 11.582], [3.442, 2.009, 17.923], [3.633, 0.194, 11.732], [4.757, 1.016, 16.293], [1.031, 1.441, 17.431]]}, "notes_on_the_results": {"known_limit": "Where our DFT code holds a lanthanide's 4f shell in the core, it uses pslibrary's PAW files with an added f projector. That projector was set by agreement with VASP, so a repeat in VASP isn't wholly independent. "}, "run_times": ["melt and quench of 2 cells with the learned potential PET-MAD, 64 runs (165 atoms): 2,099 to 6,058 s each on 4 vCPUs (AMD EPYC, Intel Xeon).", "r²SCAN relaxation in our DFT code, 128 runs (165 atoms): 140 to 911 s each on 16 vCPUs (AMD EPYC, Intel Xeon).", "HSE06 single point in our DFT code, 4 runs (165 atoms): 481 to 736 s each on 16 vCPUs (AMD EPYC)."]}